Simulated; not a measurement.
{"formula": "CaLaNi2Ge4", "space_group": "Amm2", "property": "relaxed structure and formation energy", "method": {"name": "r²SCAN", "program": "dft", "known_error": "On alloys and other crystals with few anions or none in our tests, it missed measured formation enthalpies by 0.05 eV per atom and volumes by 1.5% on average. Its competing phases and elements may have used any of our builds. Put on one zero, their energies agreed within 0.13 meV per atom in nine of ten, but about one magnetic run in fifty ended in another state."}, "notes": ["A learned potential took the relaxation's first steps, and DFT finished it. No distortion of lower symmetry was looked for, except any that an order of spins or orbitals brings, so the crystal may be unstable against one.", "The hull is built from a list of measured and predicted phases of these elements, in the same method. Most of those were relaxed by a learned potential and then loosely by DFT, which in a few left the potential's cell as it was.", "In our tests the cohesive energies of 22 transition metals missed by 0.4 eV per atom on average, and a compound carries its elements' errors in proportion.", "The states at the Fermi level are averaged over about 0.1 eV.", "A label such as Ni1 counts that element's sites, in the structure's order.", "Our list of phases has no other structure of this formula, so none was compared."], "values": {"formation_energy_eV_per_atom": -0.684, "energy_above_hull_meV_per_atom": 5, "cohesive_energy_eV_per_atom": 4.54, "band_gap_eV": 0.0, "states_at_fermi_level_per_eV_per_atom": 0.4, "unenhanced_sommerfeld_coefficient_mJ_per_K2_per_mol_of_atoms": 0.95, "density_g_per_cm3": 6.48, "volume_Å3_per_atom": 18.81, "magnetic_order": "none", "dimensions_of_bonding": 3, "is_polar": true, "nearest_neighbours_Å": {"Ni–Ge": 2.32, "Ca–Ge": 3.16, "La–Ge": 3.19}, "neighbours": {"Ca": "10 Ge at 3.16 to 3.30 Å and 4 Ni at 3.23 Å", "La": "10 Ge at 3.19 to 3.38 Å and 4 Ni at 3.21 Å", "Ni1": "5 Ge (1 at 2.36, 2 at 2.41 and 2 at 2.46 Å) and 4 La at 3.21 Å", "Ni2": "5 Ge (1 at 2.32, 2 at 2.36 and 2 at 2.41 Å) and 4 Ca at 3.23 Å", "Ge1 and Ge4": "4 Ni at 2.36 to 2.46 Å, 4 Ge at 2.98 Å, 2 La at 3.19 to 3.22 Å and 2 Ca at 3.16 to 3.19 Å", "Ge2": "1 Ni at 2.36 Å, 2 Ge at 2.54 Å, 4 La at 3.20 Å and 2 Ca at 3.30 Å", "Ge3": "1 Ni at 2.32 Å, 2 Ge at 2.54 Å, 4 Ca at 3.17 Å and 2 La at 3.38 Å"}, "shortest_distances_of_other_pairs_Å": {"Ni–Ni": 3.79}, "lowest_mixture_of_other_formulas": [{"formula": "CaNiGe2", "space_group": "Cmcm", "share_of_atoms": 0.5, "formation_energy_eV_per_atom": -0.57, "structure_is_from": "the Materials Project"}, {"formula": "LaNiGe2", "space_group": "Cmcm", "share_of_atoms": 0.5, "formation_energy_eV_per_atom": -0.809, "structure_is_from": "the Materials Project"}], "energy_above_that_mixture_meV_per_atom": 5}, "structure": {"cell": {"a": 4.161, "b": 4.27, "c": 16.942}, "sites": [["Ca", "2a", 0, 0, 0], ["La", "2b", 0.5, 0, 0.2173], ["Ni", "2a", 0, 0, 0.7879], ["Ni", "2b", 0.5, 0, 0.4258], ["Ge", "2a", 0, 0, 0.3598], ["Ge", "2a", 0, 0, 0.6489], ["Ge", "2b", 0.5, 0, 0.5628], ["Ge", "2b", 0.5, 0, 0.8592]], "relaxed_in": "r²SCAN", "before_relaxation": {"source": "a calculated one from the Open Quantum Materials Database", "space_group": "Amm2", "cell": {"a": 4.189, "b": 4.285, "c": 17.017}, "sites": [["Ca", "2a", 0, 0, 0], ["La", "2b", 0.5, 0, 0.2164], ["Ni", "2a", 0, 0, 0.7881], ["Ni", "2b", 0.5, 0, 0.4263], ["Ge", "2a", 0, 0, 0.3599], ["Ge", "2a", 0, 0, 0.6499], ["Ge", "2b", 0.5, 0, 0.5632], ["Ge", "2b", 0.5, 0, 0.8582]]}}, "notes_on_the_results": {"notes": ["The formation energy is relative to fcc Ca, double hcp La, ferromagnetic fcc Ni and diamond Ge.", "The relaxed crystal is itself among the listed phases, one from OQMD.", "No lower state came from starting with parallel or opposed spins."]}, "run_times": {"relaxation_and_ground_state": ["The learned potential PET-OMat, first guess at the structure, which DFT may not use (8 atoms): 8 s on 4 vCPUs (AMD EPYC).", "r²SCAN single point, 8 runs (8 atoms): from 15 s (280 k-points, light settings) to 32 s (576 k-points) on 4 vCPUs (AMD EPYC), summing to 3.3 min.", "r²SCAN single point, 4 runs (16 atoms, spin-polarised, light settings): from 14 s (140 k-points) to 24 s (144 k-points) on 16 vCPUs (AMD EPYC), summing to 78 s.", "r²SCAN relaxation (8 atoms, 280 k-points, 5 steps): 12 s on 16 vCPUs (AMD EPYC).", "r²SCAN single point with band energies (8 atoms, 270 k-points, bands at 262 k-points): 15 s on 16 vCPUs (AMD EPYC).", "Together these used 42 vCPU-minutes."]}}